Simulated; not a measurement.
{"formula": "Ni0.5Fe0.5CO3", "space_group": "R-3c", "property": "random alloy", "of": {"alloy": "Ni1-xFexCO3", "x": 0.5}, "method": {"name": "r²SCAN+U (U = 2.5 eV on Fe and 2.4 eV on Ni) on a special quasirandom cell of 80 atoms, at 0 K and without the entropy of mixing; the gap is HSE06's without spin–orbit coupling, from that cell's highest filled level to its lowest empty one", "program": "The DFT code, and icet 4.0 for the arrangement", "known_error": "In our tests on 44 magnetic insulators of 3d metals, HSE06 missed the measured gap, mostly an edge of absorption, by 0.7 eV on average, and was usually too wide."}, "notes": ["The gap is that of one small arrangement, whose outermost levels may lie on a few atoms, so it can differ in a larger cell.", "r²SCAN+U can choose the wrong magnetic order for an end member, or give one to a crystal that really has none.", "The distances are means over each shared site's 6 nearest atoms."], "caution": "Some of these results are doubtful; see the notes after them.", "values": {"band_gap_eV": 3.39, "mixing_energy_meV_per_atom": 2.1, "interaction_parameter_eV_per_shared_site": 0.042, "formation_energy_eV_per_atom": -1.556, "net_spin_moment_μB_per_atom": 0.0, "mean_sizes_of_spin_moments_in_atomic_spheres_μB": {"Fe": 3.49, "Ni": 1.72}, "density_g_per_cm3": 4.15, "volume_Å3_per_atom": 9.4, "volume_above_vegards_law_percent": 0.0, "mean_nearest_neighbour_distances_Å": {"Ni–O": 2.09, "Fe–O": 2.14}}, "structure": {"cell": {"a": 4.652, "c": 15.038}, "sites": [[{"Ni": 0.5, "Fe": 0.5}, "6b", 0, 0, 0], ["C", "6a", 0, 0, 0.25], ["O", "18e", 0.2761, 0, 0.25]], "relaxed_in": "r²SCAN+U", "starting_structure": "one between the relaxed NiCO3 and FeCO3, both begun in the structure of NiCO3, which is a measured one from the Crystallography Open Database"}, "ground_state": {"method": "r²SCAN+U", "program": "dft", "energy_above_hull_meV_per_atom": 2}, "notes_on_the_results": {"notes": ["Those differ slightly, which adds to the error of any difference between the runs, and can by itself fail a check.", "The cell's spins were started in the antiferromagnetic order that was found for FeCO3, with its ions' orbitals filled as in the end members. No other start was tried, so a lower state may exist, and a real alloy's spins may be disordered. The mixing energy is taken from each end member's own lowest state, which for NiCO3 is antiferromagnetic.", "The structure is the supercell's average, in NiCO3's symmetry, and the atoms lie up to 0.08 Å from its sites. A learned potential took the relaxation's first steps, and DFT finished it.", "The formation energy is relative to Fe's fitted energy, Ni's fitted energy, graphite and O₂'s fitted energy."]}, "run_times": {"this_property": ["r²SCAN+U single point, 11 runs: from 6 s (10 atoms, 100 k-points, light settings) to 21 s (10 atoms, 448 k-points, spin-polarised) on 4 vCPUs (AMD EPYC), summing to 2.0 min.", "r²SCAN+U relaxation (10 atoms, 100 k-points, spin-polarised, 6 steps): 12 s on 4 vCPUs (AMD EPYC).", "r²SCAN+U single point with band energies, 2 runs (10 atoms, 448 k-points, spin-polarised): 8 s (bands at 67 k-points) and 11 s (bands at 140 k-points) on 16 vCPUs (AMD EPYC).", "The learned potential PET-OMat, first guess at the structure, which DFT may not use (10 atoms): 14 s on 4 vCPUs (Intel Xeon).", "r²SCAN+U single point, 2 runs (10 atoms, 108 k-points, spin-polarised): 9 to 79 s each on 4 vCPUs.", "r²SCAN+U search for the lowest filling of the orbitals, 3 runs (10 atoms, spin-polarised, light settings): from 10 s (3×3×3 k-mesh) to 1.8 min (30 k-points) on 4 vCPUs (AMD EPYC), summing to 3.2 min.", "r²SCAN+U single point, 18 runs: from 4 s (10 atoms, 96 k-points, light settings) to 65 s (20 atoms, 50 k-points, spin-polarised, light settings) on 4 vCPUs, summing to 6.4 min.", "r²SCAN+U single point, 3 runs (48 k-points, spin-polarised): from 6 s (20 atoms, light settings) to 15 min (80 atoms) on 16 vCPUs, summing to 15 min.", "r²SCAN+U relaxation (10 atoms, 108 k-points, spin-polarised, 8 steps): 72 s on 4 vCPUs (Intel Xeon).", "r²SCAN+U relaxation, 5 runs (spin-polarised): from 9 s (10 atoms, 96 k-points, 6 steps) to 7.8 min (80 atoms, 18 k-points, 4 steps) on 16 vCPUs, summing to 9.6 min.", "r²SCAN+U single point with band energies, 5 runs (spin-polarised): from 10 s (10 atoms, 384 k-points, bands at 78 k-points) to 29 min (80 atoms, 48 k-points, bands at 65 k-points) on 16 vCPUs, summing to 50 min.", "The learned potential PET-OMat, relaxations of the shaken end members, with the choice of their supercell (80 atoms): 24 s on 4 vCPUs (AMD EPYC).", "icet and the learned potential PET-OMat, search for a special quasirandom structure, and its relaxation to start DFT from (80 atoms): 29 s on 4 vCPUs (AMD EPYC).", "r²SCAN+U relaxation, unconverged (80 atoms, 18 k-points, spin-polarised, 6 steps): 9.9 min on 16 vCPUs (AMD EPYC).", "HSE06 single point with band energies (80 atoms, 8 k-points, bands at 1 k-point, spin-polarised): 5.6 min on 32 vCPUs (Intel Xeon).", "Together these used 27 vCPU-hours.", "Its runs, timed or not, include those on its pure end members."]}}